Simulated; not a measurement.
{"formula": "Ba6SbI3Br2", "space_group": "C2/m", "property": "plasma frequency and Fermi velocity", "method": {"name": "r²SCAN+rVV10", "program": "The DFT code and BoltzTraP2 26.3.1", "known_error": "In our tests on 28 metals, its plasma frequencies missed the measured ones by 13% in the median and were mostly too high, most of all in the magnets Fe and FeSn, at 1.7 and 2.6 times the measured."}, "notes": ["BoltzTraP2 interpolated the bands from 2663 irreducible k-points. The sums over the Fermi surface are at 300 K, without spin–orbit coupling. The plasma frequency is Drude's, unscreened. All electrons are taken to have one mean free path λ, which isn't calculated. Correlations that make electrons heavier are left out."], "values": {"plasma_frequency_eV": 3.25, "rms_fermi_velocity_1e5_m_per_s": 5.55, "resistivity_times_mean_free_path_1e-16_ohm_m2": 27.2, "lowest_plasma_frequency_eV": 3.18, "highest_plasma_frequency_eV": 3.38, "resistivity_times_mean_free_path_along_best_axis_1e-16_ohm_m2": 25.4, "resistivity_times_mean_free_path_along_worst_axis_1e-16_ohm_m2": 28.6}, "structure": {"cell": {"a": 8.25, "b": 14.377, "c": 8.567, "beta": 109.03}, "sites": [["Ba", "4i", 0.2572, 0, 0.7692], ["Ba", "8j", 0.2444, 0.1668, 0.2312], ["Sb", "2a", 0, 0, 0], ["I", "2d", 0, 0.5, 0.5], ["I", "4h", 0, 0.165, 0.5], ["Br", "4g", 0, 0.3329, 0]], "relaxed_in": "r²SCAN+rVV10", "starting_structure": "a calculated one from the Alexandria database"}, "ground_state": {"method": "r²SCAN+rVV10", "program": "dft", "energy_above_hull_meV_per_atom": 36, "magnetic_order": "none"}, "notes_on_the_results": {"notes": ["The plasma frequency is 3.38 eV at 16° from the normal to the bc plane, 3.19 along b and 3.18 at 16° from c, with a root mean square of 3.25. On their own k-mesh, these sums have 0.53 states per eV and atom at the Fermi level.", "The resistivity times λ is 25.4 × 10⁻¹⁶ Ω m² at 12° from [101], 27.8 along b and 28.6 at 10° from [10−1], with a harmonic mean of 27.2."]}, "run_times": {"this_property": ["r²SCAN+rVV10 single point with band energies, 9 runs (12 atoms, 96 k-points): from 15 s (bands at 55 k-points) to 3.0 min (bands at 2,663 k-points) on 16 vCPUs, summing to 9.8 min.", "BoltzTraP2, band interpolation and Boltzmann transport, 5 runs (12 atoms, 6 bands): from 5 s (55 irreducible k-points) to 48 s (2,663 irreducible k-points) on 4 vCPUs (AMD EPYC), summing to 71 s.", "Together these used 2.7 vCPU-hours."]}}